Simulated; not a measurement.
{"formula": "La8P3SeS4", "space_group": "R-3m", "property": "optical response and colour of a metal", "method": {"name": "r²SCAN+rVV10", "program": "dft", "known_error": "In our tests on 21 metals, its reflectance near 633 nm missed the measured one by 4 percentage points in the median, but by 19 to 28 in copper, TiN and AuAl₂, and in an earlier test by 38 in VN."}, "notes": ["The spectrum is that of independent particles, without local fields or spin–orbit coupling. The free electrons' damping isn't calculated, but taken as 0.1 eV. The transitions between bands are smeared by 0.1 eV, and their lifetimes, which would smooth peaks and dips, are left out.", "A reflectance is a flat surface's at normal incidence, and the colour is that of its mirror reflection in daylight. They and ε are means over polarisations. The film is free-standing and has that mean ε, and the sunlight is AM1.5G. The sphere is far smaller than the wavelength, and a value for a range is a mean over photon energy. The dip is the lowest clear local minimum from 390 to 750 nm, and its place is only rough.", "r²SCAN+rVV10 misplaces the f levels of La, so the transitions from or to them are unreliable.", "The lowest plasmon is taken as the first energy at which ε₁ rises through zero with an ε₂ under 2, or under 5 if that zero is sharp. The strongest peak of energy loss can lie far higher."], "structure": {"cell": {"a": 8.45, "c": 20.569}, "sites": [["La", "6c", 0, 0, 0.2483], ["La", "18h", 0.1625, 0.8375, 0.0835], ["P", "9d", 0.5, 0, 0.5], ["Se", "3b", 0, 0, 0.5], ["S", "3a", 0, 0, 0], ["S", "9e", 0.5, 0, 0]], "relaxed_in": "r²SCAN+rVV10", "starting_structure": "a calculated one from the Alexandria database"}, "values": {"unscreened_plasma_energy_of_free_electrons_eV": 4.05, "least_unscreened_plasma_energy_over_polarisations_eV": 3.96, "polarisation_of_plasmon_and_onset": "none, as they are those of the mean ε", "lowest_plasmon_eV": 1.73, "interband_onset_eV": null, "width_of_clear_window_above_plasmon_eV": 0.35, "reflectance_percent": {"450 nm": 25, "550 nm": 15, "633 nm": 6, "650 nm": 5}, "permittivity_at_633_nm": {"ε1": 2.2, "ε2": 1.1}, "dip_in_reflectance": {"wavelength_nm": 670, "reflectance_percent": 4}, "interband_ε2": {"0.5 eV": 12, "0.75 eV": 3.0, "1 eV": 1.1, "1.25 eV": 0.7, "1.5 eV": 0.54, "2 eV": 0.93, "3 eV": 4.8, "5 eV": 6.0}, "colour_CIELAB": {"L*": 45, "a*": -10, "b*": -19, "C*": 22}, "sunlight_absorbed_by_an_opaque_piece_percent": 51, "daylight_through_a_10_nm_film_percent": 80, "width_of_hyperbolic_range_eV": 0.0, "absorption_of_a_small_sphere_in_water_um2_per_um3": {"400 to 700 nm": 10, "700 to 1350 nm": 31}, "mean_interband_ε2_from_800_to_2500_nm": 2.3}, "ground_state": {"method": "r²SCAN+rVV10", "program": "dft", "energy_above_hull_meV_per_atom": 6, "magnetic_order": "none"}, "notes_on_the_results": {"notes": ["The free electrons' plasma energy is 4.05 eV (4.0 across c and 4.2 along c). With the transitions between bands, the lowest plasmon lies at 1.73 eV, where the mean ε₁ rises through zero and ε₂, with the free electrons' part, is 0.89. By axis, the lowest plasmons are: 1.73 eV across c and 1.74 eV along c.", "Up to 8 eV, the mean ε₂ of the transitions between bands has local peaks of 5.3 at 2.8 eV, 7.7 at 4.7 eV and 8.1 at 7.1 eV. It is already over 1 at 0.3 eV, the lowest energy that is looked at, so no onset is given. But it falls under 1 higher up. Counting only energies below 5 eV, it stays there longest from 1.04 eV, and that stretch ends at 2.08 eV. It stays under 1 from the plasmon up to 2.08 eV, which is a clear window of 0.35 eV.", "Between 0.5 and 5 eV, a small sphere of it in water absorbs with its most prominent peak at 1.49 eV, where its cross-section for each volume is 151 μm² per μm³ and ε is −3.4 + 0.99i. The sphere's plasmon needs ε₁ near −3.5 and a small ε₂.", "From 7.10 eV to 7.28 eV, ε₁ is negative for one polarisation and positive for another. But to count as hyperbolic it has to be larger in size than ε₂ in both, and no such range is 0.05 eV wide. Within that stretch it comes nearest at 7.20 eV, where ε is −0.87 + 8.0i across c and 0.87 + 8.0i along c."]}, "run_times": {"this_property": ["r²SCAN+rVV10 single point with independent-particle optics (16 atoms, 5×5×5 k-mesh, 284 bands, k·p interpolation between the k-points): 63 s on 16 vCPUs (AMD EPYC)."]}}